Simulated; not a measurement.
{"formula": "AgI3O8", "space_group": "Pnc2", "property": "point defect", "of": {"defect": "Cd on Ag's site", "site": ["Ag", "2b", 0.5, 0, 0.028]}, "method": {"name": "DD-RSH-CAM supercell at one k-point, with the atoms held where r²SCAN left them after a search in PBEsol, and corrected for its size", "program": "VASP 6.6.1, with our DFT code for the band gap and the permittivities, and pydefect 0.10.1 for the correction", "known_error": "Seventeen donors' levels were 0.19 eV from measured ones on average, but the six deeper than 0.1 eV were 0.4 off and the worst 1.7."}, "notes": ["Charges from +1 to −1 were calculated, in a supercell of 96 atoms whose images lie 11.6 Å apart. There, at one mean-value k-point, away from Γ, VASP relaxed twelve defect structures with PBEsol, and then, with r²SCAN, the best at each charge that the defect held. A relaxation stops, often at its first step in the second functional, once it is predicted to gain under 4 meV more in the first or 8 meV in the second, and that gain is counted. One that runs out of steps may have up to 50 meV left. The size correction (after Kumagai and Oba) uses a static permittivity of 8 to 22 by axis. Of two sites it is on the one that is lowest at a charge of +1, by 0.01 eV in PBEsol. Its other charges were started only there, and on another site its levels may differ.", "Only the nearest neighbours are listed, so longer bonds may be left out.", "In our tests on nine oxides of Zn, Cd or main-group metals, DD-RSH-CAM's gap was always wider than the measured one, by 0.7 eV on average. So this gap may be too wide, and levels may lie nearer one edge or both than is given.", "The remaining notes are on the crystal's structure and ground state.", "r²SCAN puts Cu's and Ag's filled d levels too high, so such a compound's gap is typically 0.8 to 1.5 eV too narrow, and can close.", "With spin–orbit coupling a gap in r²SCAN is usually too narrow, so it needn't be nearer the real one than the gap without."], "caution": "Some of these results are doubtful; see the notes after them.", "values": {"host_band_gap_eV": 5.27, "stable_charges": null, "transition_levels": [{"charges": "+1/-1", "above_valence_band_eV": null, "below_conduction_band_eV": null}]}, "structure": {"cell": {"a": 8.19, "b": 8.168, "c": 11.74}, "sites": [["Ag", "2a", 0, 0, 0], ["Ag", "2b", 0.5, 0, 0.028], ["I", "2a", 0, 0, 0.5731], ["I", "2b", 0.5, 0, 0.4507], ["I", "4c", 0.2542, 0.2192, 0.8221], ["I", "4c", 0.2717, 0.7445, 0.705], ["O", "4c", 0.0526, 0.1655, 0.67], ["O", "4c", 0.079, 0.2454, 0.4124], ["O", "4c", 0.2348, 0.5689, 0.6152], ["O", "4c", 0.2336, 0.5903, 0.0877], ["O", "4c", 0.2755, 0.0031, 0.8461], ["O", "4c", 0.3331, 0.5445, 0.8531], ["O", "4c", 0.4188, 0.2387, 0.4379], ["O", "4c", 0.4876, 0.7382, 0.1822]], "relaxed_in": "r²SCAN", "starting_structure": "a measured one from the Crystallography Open Database"}, "ground_state": {"method": "r²SCAN", "program": "our DFT code", "energy_above_hull_meV_per_atom": 0, "magnetic_order": "none"}, "notes_on_the_results": {"notes": ["VASP then ran DD-RSH-CAM on three of the defect's structures and on the perfect cell, with the atoms held. Those are the states that were stable in r²SCAN or might become so, and the hybrid hasn't tested any other charge. The valence-band top is the perfect cell's highest level, moved by r²SCAN's step from its k-point to the true top, and the gap of 5.3 eV is DD-RSH-CAM's by our DFT code. These values leave out spin–orbit coupling, which narrows the ground state's gap by 0.22 eV. DD-RSH-CAM's share of exact exchange falls from 100% at short range to 24% at long range, which is the inverse of the crystal's electronic permittivity, and is half way between at 0.4 Å.", "The study in r²SCAN has these doubts. At a charge of −1, but for the move of the conduction-band bottom to HSE06's, electrons are bound hardly more deeply than in the perfect crystal, if at all, and may lie on the host. So that charge isn't counted. Whether a charge more negative than +1 is stable isn't known, since that turns on an energy that this method can't give. The hybrid ran only on its structures, so a level beside a charge of −1 isn't settled here either.", "As the Fermi level rises through the gap, the defect's charge seems to go from +1 to −1. (+1/−1) isn't settled, and came out 3.59 eV above the valence-band top and 1.67 eV below the conduction-band bottom. It takes more than one electron at once (negative U), and there the charge 0 lies 0.31 eV higher.", "Counting from the valence-band top, the study from r²SCAN's energies, in HSE06's gap of 3.7 eV, has (+1/−1) at 2.28 eV. That puts (+1/−1) 1.45 eV below HSE06's conduction-band bottom. Not all of that study's levels are settled.", "At a charge of +1, it has 8 O at 2.34 to 2.96 Å, where Ag had 8 O at 2.47 to 2.82 Å. At a charge of −1, it has 8 O at 2.29 to 2.65 Å, where Ag had 8 O at 2.47 to 2.82 Å, and 3 O atoms have moved 0.7 to 0.8 Å off their sites.", "At a charge of −1, DD-RSH-CAM leaves a force of 0.8 eV/Å, net of any in the perfect cell, on an atom, so that state might gain up to some tenths of an eV by relaxing.", "The remaining notes are on the crystal's structure and ground state.", "The ground state's band edges weren't searched for again with spin–orbit coupling, so its gap with that may be too wide."]}, "run_times": {"this_property": ["Our DFT code, r²SCAN DFPT permittivity and Born charges with their ground state (48 atoms, 24 k-points, further k-points of its own for the field's response): 69 s on 16 vCPUs (AMD EPYC).", "Our DFT code, RPA@r²SCAN dielectric matrix at one q-point with its ground state (48 atoms, 1 k-point, 3,276 empty bands, 100 eV screening cutoff): 2.0 min on 16 vCPUs (AMD EPYC).", "Our DFT code, DD-RSH-CAM single point (48 atoms, 18 k-points): 8.6 min on 32 vCPUs (AMD EPYC).", "Our DFT code, DD-RSH-CAM's screened stand-in single point with band energies (48 atoms, 18 k-points, bands at 2 k-points): 22 min on 32 vCPUs (Intel Xeon).", "Our DFT code, r²SCAN single point (48 atoms, 18 k-points): 40 s on 4 vCPUs (AMD EPYC).", "Our DFT code, HSE06 single point with band energies (48 atoms, 18 k-points, bands at 2 k-points): 9.1 min on 32 vCPUs (AMD EPYC).", "Our DFT code, r²SCAN single point with band energies (48 atoms, 24 k-points, bands at 4 k-points): 23 s on 16 vCPUs (AMD EPYC).", "Our DFT code, r²SCAN DFPT Γ-point phonons, permittivity and Born charges with their ground state (48 atoms, 24 k-points, further k-points of its own for the field's response): 8.5 min on 16 vCPUs (AMD EPYC).", "pydefect, finite-size charge corrections, 13 runs: 2 to 3 s each on 4 vCPUs, summing to 31 s.", "Its runs, timed or not, include those on the perfect crystal, and the semilocal search for the defect's structures."]}}